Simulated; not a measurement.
{"formula": "URuSi", "space_group": "Pnma", "property": "electron–phonon coupling and superconductivity", "method": {"name": "An attempt at harmonic phonons and their coupling to the electrons by linear response in r²SCAN, without spin–orbit coupling", "program": "dft", "known_error": "In our tests, several metals that have been made had an imaginary phonon in PBEsol, and of the 48 that didn't, three had one in r²SCAN. None of those had U or a heavier element."}, "notes": ["The run wasn't on the structure given, but on the one to which it relaxes again in r²SCAN without moments.", "The remaining notes are on the crystal's structure and ground state.", "A partly filled 5f shell has several states in r²SCAN, and a calculation can end in one that is up to 0.1 eV per atom above the lowest, with another gap and another ranking of the magnetic orders. In our tests, r²SCAN's volumes for metals with moments on uranium ran from 4% too small to 7% too large.", "DFT can miss strong correlation in the 5f bands of uranium, so the real states at the Fermi level may be quite different.", "r²SCAN can give a metal moments that are too large, or that the real one lacks, and can choose the wrong order."], "caution": "The crystal's structure or ground state is in some doubt; see the notes after the results.", "structure": {"cell": {"a": 7.532, "b": 4.202, "c": 6.514}, "sites": [["U", "4c", 0.0035, 0.25, 0.1531], ["Ru", "4c", 0.3729, 0.25, 0.9254], ["Si", "4c", 0.1946, 0.25, 0.6107]], "relaxed_in": "r²SCAN", "starting_structure": "a calculated one from the Materials Project"}, "values": {"electron_phonon_coupling_lambda": null, "superconducting_temperature_K": null}, "ground_state": {"method": "r²SCAN", "program": "dft", "energy_above_hull_meV_per_atom": 28, "magnetic_order": "antiferromagnetic"}, "notes_on_the_results": {"notes": ["No value is given. The ground state has moments, which a run in PBEsol didn't keep, and this calculation is of the crystal without them. r²SCAN treats the f electrons of U as ordinary band electrons, which is wrong where they are nearly localised.", "In r²SCAN it has an imaginary harmonic phonon, of 5.8i meV at Γ. The crystal may distort, or be held by its atoms' own motion, or the functional may be wrong. In that phonon, U has 83% of the atoms' mean square displacement and Si 15%. That displacement is 100% along b. Of the mean square motion between U and its nearest neighbours (Si, Ru and U), 39% is along the bonds and the rest across them.", "The remaining notes are on the crystal's structure and ground state.", "Learned potentials relaxed some other structures of this formula and put them higher, and DFT didn't calculate them, so one may still be lower.", "The ground state's moments on uranium are the spins alone, without the orbital moments that spin–orbit coupling brings. The real moments on uranium, and their order, may be quite different, and in many such metals they vanish.", "Spin–orbit coupling takes the ground state's density of states at the Fermi level from 0.39 to 0.50 per eV per atom."]}, "run_times": {"this_property": ["r²SCAN single point, 2 runs (12 atoms): 11 s (54 k-points) and 37 s (450 k-points) on 4 vCPUs (Intel Xeon).", "r²SCAN relaxation, 2 runs (12 atoms): 48 s (192 k-points, 4 steps) and 1.7 min (200 k-points, 11 steps) on 16 vCPUs (Intel Xeon).", "r²SCAN DFPT electron–phonon coupling with its ground state, Boltzmann resistivity and Eliashberg equations, stopped early after an imaginary phonon (12 atoms, 324 k-points, 12-point q-mesh): 12 min on 60 vCPUs (AMD EPYC).", "Together these used 13 vCPU-hours."]}}